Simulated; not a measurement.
{"formula": "AcPd4Cd", "space_group": "F-43m", "property": "Bader charges", "method": {"name": "r²SCAN, with Bader's analysis of the density", "program": "our DFT code", "known_error": "In our tests on over 100 crystals, our DFT code's and VASP's mean charges of an element differed by 0.01 e in the median, and by about 0.3 e at most, in perchlorates, where our DFT code's match a calculation with all the electrons."}, "notes": ["A Bader charge is not an oxidation state: in a salt it's usually smaller, and in an alloy it also counts how the atoms share the space.", "Our own script averages the atoms' charges, and gives any maximum of the density on a bond between two like atoms of a non-metal or metalloid to those atoms.", "Electrons between the atoms, as in an electride, count as an atom's unless the density has a maximum there.", "The values leave out spin–orbit coupling."], "structure": {"cell": {"a": 7.757}, "sites": [["Ac", "4a", 0, 0, 0], ["Pd", "16e", 0.6241, 0.6241, 0.6241], ["Cd", "4c", 0.25, 0.25, 0.25]], "relaxed_in": "r²SCAN", "starting_structure": "a calculated one from the Open Quantum Materials Database"}, "values": {"mean_charges_e": {"Ac": 1.7, "Pd": -0.48, "Cd": 0.21}, "mean_basin_volumes_Å3": {"Ac": 22.2, "Pd": 18.6, "Cd": 20.0}}, "ground_state": {"method": "r²SCAN", "program": "our DFT code", "energy_above_hull_meV_per_atom": 9, "magnetic_order": "none"}, "run_times": {"this_property": ["Our DFT code, r²SCAN single point with Bader charges (6 atoms, 9×9×9 k-mesh): 15 s on 4 vCPUs (Intel Xeon)."]}}